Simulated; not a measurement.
{"formula": "Cu2CdSiSe2S2", "space_group": "C2", "property": "core-level shift in X-ray photoemission", "of": {"line": "Cd 3d", "reference": "cadmium, in space group 194"}, "method": {"name": "r²SCAN without spin–orbit coupling, with a core electron taken out of one atom in a supercell of 48 atoms, and the valence electrons relaxed (ΔSCF). Our own script subtracts the reference crystal's result", "program": "VASP 6.6.1, with our DFT code and pydefect 0.10.1 for a charged supercell's images", "known_error": "In our tests on 31 lines of mostly covalent crystals with a gap and no oxygen or halogen, it missed the measured shifts by 0.3 eV on average, usually too high, and by about 0.9 in diamond, AlN and ZnS, while in ionic oxides most shifts were about 1 eV too high."}, "notes": ["The hole leaves the supercell charged. The screening part includes a correction of +0.28 eV for its periodic images, with the electrons' permittivity of 7.4 to 7.7 that our DFT code gives in r²SCAN.", "Counted from the valence band's top, as the known error's measurements of such crystals are too, a shift tells as much of that top as of the atom's charge. Counted from the Fermi level, as most spectra are, the line would lie higher by up to that top's real distance from the conduction band. The top is r²SCAN's, whose error differs between kinds of state, so a small shift between two crystals with unlike tops may be the functional's.", "A positive shift is a higher binding energy than the reference's. The initial-state part is from the level's depth in the ground state, and the screening part is positive where the hole is screened less well than in the reference. Satellites, vibrations and surfaces are left out.", "The level's depth is from the crystal's own cell, and the screening part from two runs of the supercell with the same settings, with the hole and without. There the hole's atom is a species of its own, and the others may have softer PAW files.", "The reference was calculated at its measured structure.", "The remaining notes are on the crystal's structure and ground state.", "r²SCAN puts Cu's and Ag's filled d levels too high, so such a compound's gap is typically 0.6 to 1.1 eV too narrow, and can close."], "structure": {"cell": {"a": 11.878, "b": 5.59, "c": 5.598, "beta": 117.18}, "sites": [["Cu", "4c", 0.2504, 0, 0.2791], ["Cd", "2a", 0, 0.4972, 0], ["Si", "2b", 0, 0.018, 0.5], ["Se", "4c", 0.1342, 0.7866, 0.8546], ["S", "4c", 0.1269, 0.2277, 0.4059]], "relaxed_in": "r²SCAN", "starting_structure": "a calculated one from the Open Quantum Materials Database"}, "values": {"binding_energy_from_the_valence_band_top_eV": 405.27, "binding_energy_shift_eV": 0.07, "initial_state_part_eV": -0.86, "screening_part_eV": 0.93, "counted_from": "the valence band's top", "reference_counted_from": "the Fermi level"}, "ground_state": {"method": "r²SCAN", "program": "our DFT code", "energy_above_hull_meV_per_atom": 12, "magnetic_order": "none"}, "run_times": {"this_property": ["Our DFT code, r²SCAN DFPT permittivity and Born charges with their ground state (8 atoms, 200 k-points, 8×8×8 k-mesh for the density and further k-points of its own for the field's response): 2.7 min on 16 vCPUs (Intel Xeon).", "pydefect, image-charge correction: 2 s on 4 vCPUs (AMD EPYC).", "Its runs, timed or not, include those on its reference."]}}